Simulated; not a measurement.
{"material": "amorphous Si₄₀As₂₀Se₄₀", "family": "selector and phase-change alloys", "design": {"base": "As", "second": "Se", "second_percent": 40, "third": "Si", "third_percent": 40, "fourth": null, "fourth_percent": 0}, "nominal_atomic_percent": {"As": 20.0, "Se": 40.0, "Si": 40.0}, "method": "One cell of this glass, which learned potentials quenched from the melt and DFT then relaxed. One cell's values scatter about the glass's. The melts were cooled under a load, which was chosen to bring six trial glasses near their measured densities. So fast a quench leaves more disorder than a real glass has, and the composition may really crystallise or unmix. VASP then calculated the cells in r²SCAN+rVV10 at one k-point, without spin. A cell counts as relaxed if no force is over 0.15 eV/Å. A learned potential proposes how the ions follow a strain or a field, and directions in which it slides are pinned. That can leave one cell's modulus a fifth too high. The moduli are Voigt's averages, an upper bound. Neighbours are counted within 0.4 Å of the sum of their covalent radii but not across four-membered rings, and their means are over the atoms. The mean bond length averages each kind of bond's median. The formation energy is from the elements' crystals and molecules, whose runs had their own cutoff and k-meshes, with no correction. The electrons' responses are plain r²SCAN's. The spectrum is of independent electrons on a finer mesh, with the empty bands raised by HSE06's shift. Tauc's line is fitted where α is 100,000 to 400,000 per cm. The index is at 1550 nm, from that spectrum alone. The index leaves out the defects' absorption, below the Tauc gap or under 0.25 eV in r²SCAN. A nearly gapless cell's index can be a fifth from the others'.", "check_against_measurements": {"summary": "Against measurements on chalcogenide films and glasses, this method's mean error, and its root-mean-square error in a change, were: density 3% low and 4% (32 cases, and 1 with no value); Young's modulus 14% low and 20% (32 cases); index 7% high and 11% (18 cases); dielectric constant κ 4% high and 24% (8 cases, and 2 with no value); Tauc gap 22% low and 29% (27 cases). Over amorphous materials of all sorts, they were 1% high and 2% for 50 bond lengths, and 1% high and 13% for 53 coordination numbers. Between like materials the Tauc gap did no better than predicting no change. There were too few cases to judge dielectric constant κ. No formation energy or thermal conductivity was compared.", "properties": {"density": {"bar": "met", "least_change_taken_as_resolved": "10%"}, "Young's modulus": {"bar": "missed, with an error in a change of 20%, against a bar of 13% and 44% for predicting no change", "least_change_taken_as_resolved": "22%"}, "refractive index": {"bar": "missed, with an error in a change of 11%, against a bar of 3.5% and 22% for predicting no change", "least_change_taken_as_resolved": "13%"}, "mean bond length": {"bar": "missed, with an error in a change of 2.7% among films, against a bar of 2% and 22% for predicting no change", "least_change_taken_as_resolved": "4%"}, "mean coordination number": {"bar": "missed, with an error in a change of 13% (15% among films), against a bar of 10% and 69% for predicting no change", "least_change_taken_as_resolved": "17%"}}, "failed": {"Tauc gap, between like materials": "an error in a change of 29%, against a bar of 9% and 24% for predicting no change"}}, "atoms_in_the_cell": {"As": 20, "Se": 40, "Si": 40}, "density_g_per_cm3": 3.558, "youngs_modulus_gpa": 31.295, "mean_coordination": 3.02, "mean_bond_length_angstrom": 2.348, "formation_energy_ev_per_atom": -0.179, "bulk_modulus_gpa": 20.34, "shear_modulus_gpa": 12.583, "failures": [], "structure_from_the_learned_potential": {"cubic_cell_side_angstrom": 13.901, "positions_angstrom": {"As": [[13.353, 8.911, 1.058], [4.198, 13.736, 6.981], [2.983, 6.381, 12.211], [5.391, 2.135, 3.468], [5.642, 7.171, 3.634], [3.817, 2.254, 6.68], [12.194, 7.523, 2.91], [8.04, 7.67, 4.034], [5.651, 5.449, 5.502], [8.226, 9.496, 2.44], [4.607, 6.95, 10.482], [7.931, 13.539, 2.886], [6.593, 0.019, 6.513], [0.991, 4.612, 9.38], [7.62, 6.354, 6.751], [2.723, 3.045, 0.483], [2.077, 13.119, 8.914], [12.369, 1.717, 8.816], [9.421, 5.707, 3.417], [0.032, 13.215, 10.414]], "Se": [[0.218, 3.93, 6.207], [8.308, 2.927, 0.736], [9.293, 1.922, 8.063], [6.393, 7.028, 13.832], [11.371, 8.913, 4.702], [9.692, 11.901, 9.709], [7.711, 9.055, 11.068], [1.898, 0.565, 3.373], [6.661, 10.222, 8.018], [9.04, 1.336, 4.184], [0.115, 7.062, 4.427], [1.457, 9.808, 10.095], [2.834, 4.455, 3.867], [11.164, 11.908, 2.45], [13.436, 1.687, 13.171], [9.416, 11.617, 5.691], [1.095, 12.182, 0.065], [3.85, 6.209, 6.93], [10.148, 6.882, 0.08], [5.527, 3.699, 12.459], [2.042, 6.683, 1.335], [5.973, 12.459, 10.741], [13.34, 4.002, 2.365], [3.974, 11.691, 1.99], [6.001, 1.816, 9.625], [11.909, 11.786, 12.793], [0.778, 10.931, 3.584], [11.09, 5.279, 8.3], [8.918, 0.093, 12.694], [11.646, 4.323, 11.65], [3.108, 0.757, 11.777], [6.789, 11.234, 0.195], [13.207, 11.14, 7.166], [11.909, 8.358, 11.318], [2.694, 9.426, 6.55], [12.303, 0.795, 5.032], [13.487, 7.697, 8.009], [5.438, 0.598, 0.008], [5.885, 10.412, 4.773], [8.109, 5.517, 10.594]], "Si": [[1.07, 0.08, 12.446], [7.155, 11.586, 6.249], [3.26, 4.007, 12.287], [7.694, 4.363, 2.413], [4.356, 12.062, 4.214], [1.444, 2.077, 6.808], [4.715, 5.243, 8.821], [7.453, 3.009, 4.32], [12.324, 7.376, 13.378], [8.423, 10.222, 12.867], [1.055, 12.558, 6.781], [12.341, 2.516, 6.537], [2.329, 11.313, 5.29], [6.859, 1.366, 1.641], [2.305, 2.699, 10.461], [9.774, 11.976, 12.008], [3.509, 4.92, 1.702], [1.014, 5.536, 3.034], [0.819, 9.598, 7.891], [0.414, 3.586, 0.291], [0.643, 0.435, 5.342], [1.843, 12.43, 2.243], [4.119, 2.959, 8.97], [6.181, 5.791, 11.839], [10.322, 3.638, 6.909], [7.028, 4.989, 8.598], [9.966, 10.45, 3.755], [5.812, 5.673, 1.763], [7.158, 2.738, 7.881], [5.912, 13.847, 4.257], [11.536, 10.419, 0.743], [0.934, 6.104, 11.134], [13.896, 8.043, 10.247], [7.589, 11.03, 9.922], [8.716, 4.661, 5.493], [6.834, 13.087, 12.785], [9.618, 9.049, 0.563], [12.585, 3.982, 9.573], [0.886, 1.333, 9.093], [13.396, 5.32, 12.78]]}}, "structure_relaxed_by_dft": {"cubic_cell_side_angstrom": 13.921, "positions_angstrom": {"As": [[13.384, 8.884, 1.045], [4.589, 0.16, 7.718], [3.013, 6.455, 12.215], [5.346, 2.092, 3.437], [5.693, 7.182, 3.585], [3.783, 2.367, 6.726], [12.21, 7.53, 2.924], [8.092, 7.611, 4.035], [5.681, 5.44, 5.45], [8.241, 9.457, 2.446], [4.627, 7.049, 10.469], [7.881, 13.507, 2.918], [6.737, 13.914, 6.469], [1.009, 4.757, 9.279], [7.625, 6.308, 6.772], [2.784, 3.091, 0.461], [1.946, 13.183, 9.044], [12.347, 1.746, 8.85], [9.456, 5.657, 3.374], [13.822, 13.349, 10.493]], "Se": [[0.172, 3.869, 6.157], [8.295, 2.873, 0.717], [9.261, 1.943, 8.103], [6.421, 7.004, 13.795], [11.396, 8.947, 4.723], [9.733, 11.887, 9.741], [7.767, 9.049, 11.088], [1.811, 0.609, 3.361], [6.68, 10.22, 8.035], [8.975, 1.344, 4.205], [0.121, 7.077, 4.449], [1.496, 9.788, 10.131], [2.839, 4.483, 3.848], [11.179, 11.902, 2.424], [13.435, 1.611, 13.512], [9.455, 11.602, 5.694], [1.104, 12.185, 0.094], [3.818, 6.113, 6.887], [10.164, 6.86, 0.081], [5.515, 3.672, 12.143], [2.135, 6.78, 1.342], [6.009, 12.453, 10.754], [13.353, 4.153, 2.297], [3.953, 11.679, 2.002], [5.734, 1.647, 9.409], [11.945, 11.75, 12.806], [0.807, 10.983, 3.707], [11.103, 5.293, 8.261], [8.958, 0.062, 12.727], [11.745, 4.275, 11.639], [3.053, 0.783, 11.821], [6.815, 11.232, 0.208], [13.287, 11.158, 7.194], [11.903, 8.336, 11.342], [2.742, 9.415, 6.6], [12.284, 0.703, 5.085], [13.462, 7.752, 8.035], [5.447, 0.612, 13.881], [5.965, 10.342, 4.762], [8.155, 5.532, 10.58]], "Si": [[1.052, 0.141, 12.561], [7.201, 11.554, 6.251], [3.228, 4.054, 12.265], [7.698, 4.35, 2.358], [4.428, 11.977, 4.21], [1.42, 2.055, 6.796], [4.74, 5.344, 8.833], [7.373, 3.043, 4.271], [12.353, 7.336, 13.394], [8.45, 10.216, 12.902], [1.091, 12.595, 6.831], [12.303, 2.471, 6.533], [2.404, 11.332, 5.384], [6.84, 1.314, 1.642], [2.154, 2.864, 10.464], [9.802, 11.959, 12.045], [3.553, 4.965, 1.685], [1.054, 5.621, 3.007], [0.854, 9.597, 7.929], [0.461, 3.616, 0.284], [0.61, 0.394, 5.347], [1.825, 12.462, 2.28], [3.934, 3.156, 8.983], [6.196, 5.825, 11.776], [10.305, 3.622, 6.906], [7.048, 4.922, 8.631], [9.982, 10.443, 3.743], [5.853, 5.671, 1.722], [7.123, 2.753, 7.74], [5.878, 13.84, 4.268], [11.563, 10.389, 0.74], [0.96, 6.157, 11.133], [13.897, 8.07, 10.275], [7.626, 11.019, 9.938], [8.725, 4.635, 5.474], [6.859, 13.092, 12.818], [9.648, 9.027, 0.576], [12.641, 4.041, 9.527], [0.863, 1.383, 9.14], [13.465, 5.303, 12.766]]}}, "run_times": ["melt and quench on a learned NEP in LAMMPS, and an anneal on PET-MAD-S 1.6, 6 runs (100 atoms): 1,420 to 1,557 s each on 4 vCPUs (AMD EPYC).", "r²SCAN+rVV10 relaxation in VASP, 6 runs (100 atoms): 250 to 1,049 s each on 16 vCPUs (AMD EPYC, Intel Xeon).", "r²SCAN response to a field in VASP, 4 runs (100 atoms): 1,556 to 4,089 s each on 16 vCPUs (AMD EPYC, Intel Xeon).", "r²SCAN+rVV10 force constants in VASP, 4 runs (100 atoms): 486 to 772 s each on 16 vCPUs (AMD EPYC).", "r²SCAN+rVV10 elastic constants in VASP, 6 runs (100 atoms): 947 to 1,293 s each on 16 vCPUs (AMD EPYC).", "HSE06 levels in VASP, 4 runs (100 atoms): 107 to 353 s each on 16 vCPUs (AMD EPYC, Intel Xeon).", "r²SCAN optical spectrum in VASP, 4 runs (100 atoms): 385 to 647 s each on 16 vCPUs (AMD EPYC)."]}